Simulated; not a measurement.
{"formula": "MnCrV4O12", "space_group": "P1", "property": "a calculation that gave no result", "of": {"calculation": "the phonons' Boltzmann equation", "settings": {"functional": "r2SCAN+U", "temperature": 300, "grain": 100}}, "method": {"name": "the phonons' Boltzmann equation, for the crystal as relaxed in r²SCAN+U (U = 1.7 eV on Mn, 1 eV on Cr and 1 eV on V)", "program": "dft"}, "notes": ["The remaining notes are on the crystal's structure and ground state.", "In our tests on oxides, the gap in r²SCAN with a U missed measured ones by 0.5 eV on average, and was about as often too wide as too narrow.", "r²SCAN+U can choose the wrong magnetic order, or give one to a crystal that really has none.", "With a U, an order of the d orbitals can distort a crystal far more than it really does."], "caution": "Some of these results are doubtful; see the notes after them.", "structure": {"cell": {"a": 5.746, "b": 6.678, "c": 6.763, "alpha": 83.78, "beta": 75.41, "gamma": 74.63}, "sites": [["Mn", "1a", 0, 0, 0], ["Cr", "1a", 0.496, 0.8293, 0.1708], ["V", "1a", 0.4803, 0.3041, 0.2961], ["V", "1a", 0.4895, 0.7136, 0.6928], ["V", "1a", 0.9824, 0.5261, 0.8861], ["V", "1a", 0.9934, 0.1184, 0.4721], ["O", "1a", 0.1262, 0.9465, 0.2836], ["O", "1a", 0.1848, 0.2931, 0.4412], ["O", "1a", 0.2741, 0.5454, 0.7493], ["O", "1a", 0.3955, 0.8718, 0.9062], ["O", "1a", 0.4633, 0.5416, 0.1888], ["O", "1a", 0.537, 0.823, 0.4516], ["O", "1a", 0.5754, 0.1137, 0.1258], ["O", "1a", 0.6876, 0.2509, 0.4582], ["O", "1a", 0.7888, 0.5445, 0.7243], ["O", "1a", 0.854, 0.7321, 0.05], ["O", "1a", 0.9905, 0.9956, 0.6956], ["O", "1a", 0.9994, 0.3006, 0.0223]], "relaxed_in": "r²SCAN+U (U = 1.7 eV on Mn, 1 eV on Cr and 1 eV on V)", "starting_structure": "a calculated one from the Alexandria database"}, "ground_state": {"method": "r²SCAN+U", "program": "dft", "energy_above_hull_meV_per_atom": 46, "magnetic_order": "antiferromagnetic"}, "notes_on_the_results": {"notes": ["Those differ slightly, which adds to the error of any difference between the runs, and can by itself fail a check.", "The conductivity isn't settled, since in 1 of the first 2 pairs of displaced supercells the electrons settled with other magnetic moments than the crystal's at rest.", "The remaining notes are on the crystal's structure and ground state.", "The crystal's relaxation began in space group C2 with 18 atoms in the primitive cell, and didn't keep that symmetry.", "Against the structure on which the magnetic orders were first compared, the lowest one's relaxation strains the crystal by up to 1.3% and shifts atoms by up to 0.09 Å."]}, "run_times": {"this_calculation": ["Drawing of randomly displaced supercells: 6 s on 4 vCPUs (AMD EPYC).", "r²SCAN+U single point, 2 runs (180 atoms, 8 k-points, spin-polarised): 8.4 to 40 min each on 16 vCPUs (Intel Xeon).", "r²SCAN+U single point, 2 runs (108 atoms, 18 k-points, spin-polarised): 48 to 58 min each on 16 vCPUs (Intel Xeon).", "Together these used 41 vCPU-hours."]}}